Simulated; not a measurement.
{"formula": "Ba2NpCmO6", "space_group": "C2/m", "property": "magnetic ground state among collinear orders", "method": {"name": "r²SCAN+U (U = 1 eV on Np)", "program": "dft", "known_error": "Our tests don't give its error for the magnetic order of a compound of Np or Pu, and it can choose the wrong order, or give one to a crystal that really has none."}, "notes": ["The moments are spins alone, and a site's is that within a sphere whose radius is about 0.4 of its atom's shortest bond.", "A label such as O1 counts that element's sites, in the structure's order.", "The values with spin–orbit coupling rest on a further run, with no atom moved and the spins started along c. All the others leave it out. A small change in an actinide's spin doesn't show that the coupling matters little.", "Nearly all the compounds of Cm from which the hull is built are copies of like elements' compounds, so a missing competing phase is likelier than usual.", "The moments on neptunium are the spins alone, without the orbital moment, which opposes the spin and is usually as large or larger. The real moments on neptunium, and their order, may be quite different, or they may vanish.", "With spin–orbit coupling a gap in r²SCAN+U is usually too narrow, so it needn't be nearer the real one than the gap without."], "caution": "Some of these results are doubtful; see the notes after them.", "structure": {"cell": {"a": 10.749, "b": 6.192, "c": 6.268, "beta": 125.58}, "sites": [["Ba", "4i", 0.2494, 0, 0.7394], ["Np", "2a", 0, 0, 0], ["Cm", "2d", 0, 0.5, 0.5], ["O", "4i", 0.2387, 0, 0.1579], ["O", "8j", 0.0472, 0.2409, 0.2875]], "relaxed_in": "r²SCAN+U (U = 1 eV on Np)", "starting_structure": "a guess, made by putting other elements into another crystal's structure, with its cell estimated from like compounds, by learned potentials and a fit to DFT's volumes"}, "values": {"magnetic_order": "ferromagnetic", "kind_of_order_is_decided_in_this_method": true, "net_moment_μB_per_formula_unit": 9.0, "magnetisation_T": 0.62, "site_moments_μB": {"Np": 1.92, "Cm": 6.31, "O1": -0.05, "O2": -0.04}, "with_spin_orbit": {"sizes_of_spin_moments_μB": {"Np": 1.8, "Cm": 6.12}, "net_spin_moment_μB_per_formula_unit": 8.72}, "without_it_on_the_same_k_points": {"sizes_of_spin_moments_μB": {"Np": 1.92, "Cm": 6.31}, "net_spin_moment_μB_per_formula_unit": 9.0}, "list_of_orders_from_another_structure_or_filling": [{"order": "parallel spins", "energy_meV_per_magnetic_atom": 0}, {"order": "spins opposed in 1/4 of the Cm–Np pairs at 4.42 Å and 1/3 of the Np–Np pairs at 6.25 Å", "energy_meV_per_magnetic_atom": 9.2}, {"order": "spins opposed in 1/3 of the Cm–Np pairs at 4.42 Å and 2/3 of the Np–Np pairs at 6.25 Å", "energy_meV_per_magnetic_atom": 11.4}, {"order": "Cm opposed to Np (spins opposed in all of the Cm–Np pairs at 4.42 Å and none of the Np–Np pairs at 6.25 Å)", "energy_meV_per_magnetic_atom": 40}]}, "ground_state": {"method": "r²SCAN+U", "program": "dft", "energy_above_hull_meV_per_atom": 0}, "notes_on_the_results": {"notes": ["By their coarse meshes of k-points, the list's energies can be several meV off.", "The runs in the list of orders had another structure, spin state or filling of the orbitals than the ground state, so their energies don't measure the coupling of its spins.", "The crystal's relaxation began in space group Fm-3m with 10 atoms in the primitive cell, and didn't keep that symmetry.", "The pairs that O bridges at over 140° are Cm–O–Np at 4.37 Å (154°) and 4.41 Å (159°).", "This is the lowest state found from eight collinear starts. The list's distances and energies, per Np or Cm atom, are from rougher runs with fewer k-points, on the structure to which parallel spins first relaxed. With the two compared states relaxed and with the full k-points, the best other state of short period (spins opposed in 1/3 of the Cm–Np pairs at 4.42 Å and 2/3 of Np–Np at 6.25 Å) lies 16.2 meV per Np or Cm atom higher. An order that turns over less often, as with two layers up and two down, or unevenly, as with one spin in four, lies closer to parallel spins, at +6.8 meV per Np or Cm atom with the full k-points, but isn't counted as the best other state. The list leaves out further states, from +17.8 up.", "Parallel spins gain 215 meV per Np or Cm atom by a distortion that changes the crystal's symmetry, to which an opposed order led, and the comparison allows for that. Much of that gain may come from another filling of the f orbitals, and not from the atoms' moves.", "The electrons with a U may settle in several states, and this is the lowest that a search found in this cell. The orbitals with a U have less symmetry than the starting structure, and the atoms were free to follow. An order of f orbitals can distort a crystal far more here than it really does."]}}